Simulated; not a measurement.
{"formula": "Pt12In3Sb", "space_group": "P4/mmm", "property": "plasma frequency and Fermi velocity", "method": {"name": "r²SCAN", "program": "The DFT code and BoltzTraP2 26.3.1", "known_error": "In our tests on 28 metals, its plasma frequencies missed the measured ones by 13% in the median and were mostly too high, most of all in the magnets Fe and FeSn, at 1.7 and 2.6 times the measured."}, "notes": ["BoltzTraP2 interpolated the bands from 207 irreducible k-points. The sums over the Fermi surface are at 300 K, without spin–orbit coupling. The plasma frequency is Drude's, unscreened. All electrons are taken to have one mean free path λ, which isn't calculated. Correlations that make electrons heavier are left out."], "structure": {"cell": {"a": 4.018, "c": 16.108}, "sites": [["Pt", "1a", 0, 0, 0], ["Pt", "1b", 0, 0, 0.5], ["Pt", "2g", 0, 0, 0.2499], ["Pt", "4i", 0, 0.5, 0.1241], ["Pt", "4i", 0, 0.5, 0.3741], ["In", "1c", 0.5, 0.5, 0], ["In", "2h", 0.5, 0.5, 0.2464], ["Sb", "1d", 0.5, 0.5, 0.5]], "relaxed_in": "r²SCAN", "starting_structure": "a calculated one from the Alexandria database"}, "values": {"plasma_frequency_eV": 2.51, "rms_fermi_velocity_1e5_m_per_s": 2.66, "resistivity_times_mean_free_path_1e-16_ohm_m2": 22.6, "lowest_plasma_frequency_eV": 1.74, "highest_plasma_frequency_eV": 2.81, "resistivity_times_mean_free_path_along_best_axis_1e-16_ohm_m2": 18.5, "resistivity_times_mean_free_path_along_worst_axis_1e-16_ohm_m2": 40.6}, "ground_state": {"method": "r²SCAN", "program": "dft", "energy_above_hull_meV_per_atom": 12, "magnetic_order": "none"}, "notes_on_the_results": {"notes": ["The plasma frequency is 2.81 eV in the ab plane and 1.74 along c, with a root mean square of 2.51. On their own k-mesh, these sums have 0.55 states per eV and atom at the Fermi level.", "The resistivity times λ is 18.5 × 10⁻¹⁶ Ω m² in the ab plane and 40.6 along c, with a harmonic mean of 22.6."]}, "run_times": {"this_property": ["r²SCAN single point with band energies, 5 runs (16 atoms, 196 k-points): from 13 s (bands at 40 k-points) to 51 s (bands at 320 k-points) on 16 vCPUs, summing to 2.4 min.", "BoltzTraP2, band interpolation and Boltzmann transport, 3 runs (16 atoms): from 3 s (10 bands, 40 irreducible k-points) to 3 s (11 bands, 207 irreducible k-points) on 4 vCPUs (Intel Xeon), summing to 9 s.", "Together these used 40 vCPU-minutes."]}}